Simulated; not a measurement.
{"formula": "Ca5Pd2Au", "space_group": "I4/mcm", "property": "surface energy and work function", "of": {"face": "(0 0 1)", "terminations": ["Au, with 2 Ca at 1.59 Å beneath it as cut", "2 Ca, with CaPd2 at 2.03 Å beneath it as cut"]}, "method": {"name": "r²SCAN on a slab", "program": "dft", "known_error": "In our r²SCAN tests, work functions were 0.2 eV too low on average and up to 0.7 (37 faces of 16 crystals), and five elements' mean surface energies within 21% of measurement; compounds' are untested."}, "notes": ["The surface stress is rough: in our test on one face of a metal, it went from 0.8 to 1.9 N/m with the mesh and the thickness.", "The cut breaks 17.0 Ca–Au (3.26 to 3.62 Å) and 6.8 Ca–Ca (3.61 Å) bonds per nm², for the two new faces together.", "The slab's two sides differ, so its energy and stress are their means, and any pair of numbers is in the order of the terminations.", "The slab is bare and stoichiometric. A learned potential (PET-OMat) chose its cut and starting positions, from which r²SCAN relaxed it, with its middle held. A reconstruction may have been missed, and no other thickness was tried.", "The values leave out spin–orbit coupling."], "values": {"mean_surface_energy_J_per_m2": 0.59, "work_function_eV": [3.3, 2.93], "mean_tensile_surface_stress_averaged_over_directions_N_per_m": -0.7, "outer_atoms_move_out_from_slab_middle_A": [{"Au": -0.65}, {"Ca": -0.06}]}, "structure": {"cell": {"a": 7.674, "c": 14.467}, "sites": [["Ca", "4c", 0, 0, 0], ["Ca", "16l", 0.1705, 0.6705, 0.1404], ["Pd", "8h", 0.3742, 0.8742, 0], ["Au", "4a", 0, 0, 0.25]], "relaxed_in": "r²SCAN", "starting_structure": "a calculated one from the Alexandria database", "slab": {"atoms": 32, "thickness_A": 14.5, "surface_cell": {"a": 7.67, "b": 7.67, "gamma": 90.0}}}, "ground_state": {"method": "r²SCAN", "program": "dft", "energy_above_hull_meV_per_atom": 0, "magnetic_order": "none"}, "notes_on_the_results": {"notes": ["Another cut of this face gives 0.58 J/m²."]}, "run_times": {"this_property": ["The learned potential PET-OMat, first guess at the structure, which DFT may not use (16 atoms): 7 s on 4 vCPUs (AMD EPYC).", "The learned potential PET-OMat, screening and relaxations of candidate slabs, 3 runs (at most 112 atoms): from 58 s (1 face) to 4.4 min (13 faces) on 16 vCPUs, summing to 6.6 min.", "r²SCAN relaxation in a fixed cell, 7 runs (cell with vacuum): from 21 s (32 atoms, 25 k-points, 5 steps) to 3.1 min (64 atoms, 12 k-points, 10 steps) on 16 vCPUs, summing to 9.4 min.", "r²SCAN single point, 12 runs: from 32 s (32 atoms, 64 k-points, cell with vacuum) to 2.2 min (32 atoms, 48 k-points, cell with vacuum) on 16 vCPUs, summing to 15 min.", "Together these used 8.2 vCPU-hours.", "These runs were for 7 cuts of its faces together."]}}